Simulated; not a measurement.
{"formula": "Sc2Rh3Ga2", "space_group": "C2/m", "property": "relaxed structure and formation energy", "method": {"name": "r²SCAN", "program": "dft", "known_error": "On alloys and other crystals with few anions or none in our tests, it missed measured formation enthalpies by 0.05 eV per atom and volumes by 1.5% on average. Its competing phases and elements may have used any of our builds. Put on one zero, their energies agreed within 0.13 meV per atom in nine of ten, but about one magnetic run in fifty ended in another state."}, "notes": ["A learned potential took the relaxation's first steps, and DFT finished it. No distortion of lower symmetry was looked for, except any that an order of spins or orbitals brings, so the crystal may be unstable against one.", "The hull is built from a list of measured and predicted phases of these elements, in the same method. Most of those were relaxed by a learned potential and then loosely by DFT, which in a few left the potential's cell as it was.", "In our tests the cohesive energies of 22 transition metals missed by 0.4 eV per atom on average, and a compound carries its elements' errors in proportion.", "The states at the Fermi level are averaged over about 0.1 eV.", "A label such as Rh1 counts that element's sites, in the structure's order.", "The formation energy is relative to hcp Sc (ferromagnetic in r²SCAN, unlike the real metal; the moments lower that metal by about 40 meV per Sc atom), fcc Rh and α-Ga.", "Our list of phases has no other structure of this formula, so none was compared."], "values": {"formation_energy_eV_per_atom": -0.907, "energy_above_hull_meV_per_atom": 94, "cohesive_energy_eV_per_atom": 5.2, "band_gap_eV": 0.0, "states_at_fermi_level_per_eV_per_atom": 0.38, "unenhanced_sommerfeld_coefficient_mJ_per_K2_per_mol_of_atoms": 0.89, "density_g_per_cm3": 7.95, "volume_Å3_per_atom": 16.07, "magnetic_order": "none", "dimensions_of_bonding": 3, "is_polar": false, "nearest_neighbours_Å": {"Rh–Ga": 2.49, "Sc–Rh": 2.69}, "neighbours": {"Sc": "7 Rh at 2.69 to 2.83 Å, 4 Ga (2 at 2.95, 1 at 3.01 and 1 at 3.20 Å) and 3 Sc (2 at 3.31 and 1 at 3.36 Å)", "Rh1": "2 Ga at 2.49 Å (180° apart), 6 Sc (2 at 2.79 and 4 at 2.80 Å) and 6 Rh (4 at 3.14 and 2 at 3.16 Å)", "Rh2": "4 Ga (1 at 2.51, 1 at 2.66 and 2 at 2.70 Å), 4 Sc (2 at 2.69, 1 at 2.71 and 1 at 2.83 Å) and 4 Rh (2 at 3.14 and 2 at 3.16 Å)", "Ga": "5 Rh at 2.49 to 2.70 Å, 2 Ga at 2.67 Å and 4 Sc (2 at 2.95, 1 at 3.01 and 1 at 3.20 Å)"}, "lowest_mixture_of_other_formulas": [{"formula": "ScRh2Ga", "space_group": "Fm-3m", "share_of_atoms": 0.643, "formation_energy_eV_per_atom": -1.038, "structure_is_from": "the Materials Project"}, {"formula": "Sc6Rh5Ga7", "space_group": "P6_3/mcm", "share_of_atoms": 0.321, "formation_energy_eV_per_atom": -0.919, "structure_is_by_analogy": true}, {"formula": "ScRh", "space_group": "Pm-3m", "share_of_atoms": 0.036, "formation_energy_eV_per_atom": -1.075, "structure_is_from": "the Materials Project"}], "energy_above_that_mixture_meV_per_atom": 94}, "structure": {"cell": {"a": 7.802, "b": 4.475, "c": 7.521, "beta": 121.06}, "sites": [["Sc", "4i", 0.2511, 0, 0.838], ["Rh", "2a", 0, 0, 0], ["Rh", "4i", 0.4722, 0, 0.2767], ["Ga", "4i", 0.1984, 0, 0.3866]], "relaxed_in": "r²SCAN", "before_relaxation": {"source": "a calculated one from the Alexandria database", "space_group": "C2/m", "cell": {"a": 7.837, "b": 4.512, "c": 7.553, "beta": 120.64}, "sites": [["Sc", "4i", 0.2527, 0, 0.8394], ["Rh", "2a", 0, 0, 0], ["Rh", "4i", 0.4712, 0, 0.2773], ["Ga", "4i", 0.1948, 0, 0.3871]]}}, "notes_on_the_results": {"notes": ["No lower state came from starting with parallel spins."]}, "run_times": {"relaxation_and_ground_state": ["The learned potential PET-MAD, first guess at the structure, which DFT may not use (7 atoms): 9 s on 4 vCPUs (AMD EPYC).", "r²SCAN single point, 5 runs (7 atoms): from 19 s (75 k-points, spin-polarised) to 48 s (768 k-points) on 4 vCPUs (Intel Xeon), summing to 2.8 min.", "r²SCAN relaxation (7 atoms, 324 k-points, 5 steps): 8 s on 16 vCPUs (AMD EPYC).", "r²SCAN single point with band energies (7 atoms, 405 k-points, bands at 516 k-points): 11 s on 16 vCPUs (AMD EPYC).", "Together these used 17 vCPU-minutes."]}}